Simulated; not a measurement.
{"formula": "K2Te2", "space_group": "P-62m", "property": "Bader charges", "method": {"name": "r²SCAN+rVV10, with Bader's analysis of the density", "program": "our DFT code", "known_error": "In our tests on over 100 crystals, our DFT code's and VASP's mean charges of an element differed by 0.01 e in the median, and by about 0.3 e at most, in perchlorates, where our DFT code's match a calculation with all the electrons."}, "notes": ["A Bader charge is not an oxidation state: in a salt it's usually smaller, and in an alloy it also counts how the atoms share the space.", "Our own script averages the atoms' charges, and gives any maximum of the density on a bond between two like atoms of a non-metal or metalloid to those atoms.", "The values leave out spin–orbit coupling.", "The remaining notes are on the crystal's structure and ground state.", "A real form can lie above another if it is made at high pressure or temperature. DFT can also misrank two forms, as r²SCAN puts rutile above anatase, and hcp Co above bcc.", "With spin–orbit coupling a gap in r²SCAN+rVV10 is usually too narrow, so it needn't be nearer the real one than the gap without."], "caution": "The crystal's structure or ground state is in some doubt; see the notes after the results.", "structure": {"cell": {"a": 9.464, "c": 6.473}, "sites": [["K", "3f", 0.3198, 0, 0], ["K", "3g", 0.6536, 0, 0.5], ["Te", "2e", 0, 0, 0.284], ["Te", "4h", "1/3", "2/3", 0.2172]], "relaxed_in": "r²SCAN+rVV10", "starting_structure": "a calculated one from the Materials Project"}, "values": {"mean_charges_e": {"K": 0.8, "Te": -0.8}, "mean_basin_volumes_Å3": {"K": 24.1, "Te": 56.4}}, "ground_state": {"method": "r²SCAN+rVV10", "program": "our DFT code", "energy_above_hull_meV_per_atom": 22, "magnetic_order": "none"}, "notes_on_the_results": {"notes": ["The basins leave out 4% of the cell, where the density is under 0.001 electrons per bohr³.", "The remaining notes are on the crystal's structure and ground state.", "The crystal lies 22 meV per atom above another structure of this formula, one built by analogy with a form of RbTe, in space group Pbam.", "In r²SCAN+rVV10, a gap as narrow as this crystal's is often half the real one, or less."]}, "run_times": {"this_property": ["Our DFT code, r²SCAN+rVV10 single point with Bader charges (12 atoms, 96 k-points): 48 s on 4 vCPUs (AMD EPYC)."]}}